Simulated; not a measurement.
{"formula": "V2O(PO4)", "space_group": "I4_1/amd", "property": "Bader charges", "method": {"name": "r²SCAN+U (U = 1 eV on V), with Bader's analysis of the density", "program": "our DFT code", "known_error": "In our tests on over 100 crystals, our DFT code's and VASP's mean charges of an element differed by 0.01 e in the median, and by about 0.3 e at most, in perchlorates, where our DFT code's match a calculation with all the electrons."}, "notes": ["Sites are numbered by element in the order of the structure's list, and are given only where an element's atoms differ by 0.05 e or more.", "A Bader charge is not an oxidation state: in a salt it's usually smaller, and in an alloy it also counts how the atoms share the space.", "Our own script averages the atoms' charges, and gives any maximum of the density on a bond between two like atoms of a non-metal or metalloid to those atoms.", "Electrons between the atoms, as in an electride, count as an atom's unless the density has a maximum there.", "The remaining notes are on the crystal's structure and ground state.", "r²SCAN+U can choose the wrong magnetic order, or give one to a crystal that really has none."], "caution": "The crystal's structure or ground state is in some doubt; see the notes after the results.", "structure": {"origin_choice": 2, "cell": {"a": 5.402, "c": 12.373}, "sites": [["V", "8c", 0, 0, 0], ["P", "4b", 0, 0.25, 0.375], ["O", "4a", 0, 0.75, 0.125], ["O", "16h", 0, 0.0118, 0.3076]], "relaxed_in": "r²SCAN+U (U = 1 eV on V)", "starting_structure": "a calculated one from the Materials Project"}, "values": {"mean_charges_e": {"V": 1.79, "P": 3.91, "O": -1.5}, "charges_of_unlike_sites_e": {"O1": -1.32, "O2": -1.54}, "mean_basin_volumes_Å3": {"V": 9.0, "P": 2.7, "O": 13.9}}, "ground_state": {"method": "r²SCAN+U", "program": "our DFT code", "energy_above_hull_meV_per_atom": 0, "magnetic_order": "ferromagnetic"}, "notes_on_the_results": {"notes": ["The remaining notes are on the crystal's structure and ground state.", "The crystal comes out as a metal with its U, which suits insulators: a U favours moments, and an order of charges or orbitals that would open a gap can be missed."]}, "run_times": {"this_property": ["Our DFT code, r²SCAN+U single point with Bader charges (16 atoms, 512 k-points, spin-polarised): 35 s on 16 vCPUs (AMD EPYC)."]}}